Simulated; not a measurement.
{"formula": "Hf2CuGe", "space_group": "P2_1/m", "property": "plasma frequency and Fermi velocity", "method": {"name": "r²SCAN", "program": "The DFT code and BoltzTraP2 26.3.1", "known_error": "In our tests on 28 metals, its plasma frequencies missed the measured ones by 13% in the median and were mostly too high, most of all in the magnets Fe and FeSn, at 1.7 and 2.6 times the measured."}, "notes": ["BoltzTraP2 interpolated the bands from 2938 irreducible k-points. The sums over the Fermi surface are at 300 K, without spin–orbit coupling. The plasma frequency is Drude's, unscreened. All electrons are taken to have one mean free path λ, which isn't calculated. Correlations that make electrons heavier are left out."], "values": {"plasma_frequency_eV": 3.79, "rms_fermi_velocity_1e5_m_per_s": 3.67, "resistivity_times_mean_free_path_1e-16_ohm_m2": 13.1, "lowest_plasma_frequency_eV": 2.93, "highest_plasma_frequency_eV": 4.69, "resistivity_times_mean_free_path_along_best_axis_1e-16_ohm_m2": 8.69, "resistivity_times_mean_free_path_along_worst_axis_1e-16_ohm_m2": 22.0}, "structure": {"cell": {"a": 5.327, "b": 3.736, "c": 7.577, "beta": 110.67}, "sites": [["Hf", "2e", 0.2042, 0.25, 0.4314], ["Hf", "2e", 0.2113, 0.25, 0.9221], ["Cu", "2e", 0.6535, 0.25, 0.2901], ["Ge", "2e", 0.6564, 0.25, 0.7899]], "relaxed_in": "r²SCAN", "starting_structure": "a calculated one from the Alexandria database"}, "ground_state": {"method": "r²SCAN", "program": "dft", "energy_above_hull_meV_per_atom": 50, "magnetic_order": "none"}, "notes_on_the_results": {"notes": ["The plasma frequency is 4.69 eV along b, 3.55 at 7° from a and 2.93 at 7° from the normal to the ab plane, with a root mean square of 3.79. On their own k-mesh, these sums have 0.72 states per eV and atom at the Fermi level.", "The resistivity times λ is 8.69 × 10⁻¹⁶ Ω m² along b, 14.5 at 10° from a and 22.0 at 10° from the normal to the ab plane, with a harmonic mean of 13.1."]}, "run_times": {"this_property": ["r²SCAN single point with band energies, 8 runs (8 atoms, 324 k-points): from 18 s (bands at 392 k-points) to 39 s (bands at 1,469 k-points) on 16 vCPUs (AMD EPYC), summing to 3.2 min.", "BoltzTraP2, band interpolation and Boltzmann transport, 4 runs (8 atoms, 6 bands): from 3 s (160 irreducible k-points) to 45 s (2,938 irreducible k-points) on 4 vCPUs (Intel Xeon), summing to 58 s.", "Together these used 55 vCPU-minutes."]}}